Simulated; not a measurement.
{"formula": "CaNi5Cu7", "space_group": "Imm2", "property": "magnetic moments under pressure", "method": {"name": "r²SCAN, from cells of slightly less and more volume with the shape and atoms relaxed, at 0 K", "program": "dft", "known_error": "In our tests of r²SCAN on three strongly magnetic metals, the net moment's fall with pressure was within 12% of the measured one in two of them, but three times too small in YFe₂, and in 29 crystals whose d ln m/d ln V was 1 or more, another meta-GGA found no magnetic order in half, and typically differed by a factor of two in the rest."}, "caution": "The crystal's structure or ground state is in some doubt; see the notes after the results.", "structure": {"cell": {"a": 4.702, "b": 8.26, "c": 8.291}, "sites": [["Ca", "2a", 0, 0, 0], ["Ni", "2b", 0, 0.5, 0.2704], ["Ni", "8e", 0.2497, 0.2478, 0.7528], ["Cu", "2a", 0, 0, 0.3537], ["Cu", "2a", 0, 0, 0.6497], ["Cu", "2b", 0, 0.5, 0.7297], ["Cu", "4d", 0, 0.2759, 0.5023], ["Cu", "4d", 0, 0.3534, 0.0025]], "relaxed_in": "r²SCAN", "starting_structure": "a calculated one from the Alexandria database"}, "values": {"log_moment_slope_with_log_volume": 9.96, "hydrostatic_bulk_modulus_GPa": 145}, "ground_state": {"method": "r²SCAN", "program": "dft", "energy_above_hull_meV_per_atom": 36, "magnetic_order": "antiferromagnetic", "kind_of_order_is_decided_in_this_method": false}, "notes_on_the_results": {"notes": ["With 2% less and more volume (steps of 0.02 in ln V), and the shape and atoms relaxed, in the same magnetic order, the pressure changes by +3.05 and −2.75 GPa, which is a bulk modulus of 145 GPa. Each 1% of volume changes a by 0.31%, b by 0.34% and c by 0.35%.", "The integral of the spin density's size, which is 0.06 μB per atom, changes by −20.24% when squeezed and by +19.59% when stretched, so d ln m/d ln V is 9.96.", "The remaining notes are on the crystal's structure and ground state.", "The magnetic order is undecided, since the lowest states are too close to rank with confidence. Only some starts reach its moments, and DFT often gives such a metal moments that the real one lacks, so this one's may not be real."]}, "run_times": {"this_property": ["r²SCAN relaxation in a fixed cell, 7 runs (26 atoms, 324 k-points, spin-polarised, 3 steps): 7.2 to 13 min each on 16 vCPUs (Intel Xeon), summing to 68 min."]}}